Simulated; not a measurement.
{"formula": "K2PtCl6", "space_group": "Fm-3m", "property": "point defect", "of": {"defect": "Sr on K's site"}, "method": {"name": "r²SCAN+rVV10 supercell at one k-point, searched from several starting structures in PBEsol, corrected for its size, and set against HSE06's band edges", "program": "VASP 6.6.1, with our DFT code for the band edges and the permittivity, and pydefect 0.10.1 for the correction"}, "notes": ["Charges from +1 to −1 were calculated, in a supercell of 54 atoms whose images lie 11.8 Å apart. There, at one mean-value k-point, away from Γ, VASP relaxed nine defect structures with PBEsol, and then, with r²SCAN+rVV10, the best at each charge that the defect held. A relaxation stops, often at its first step in the second functional, once it is predicted to gain under 4 meV more in the first or 8 meV in the second, and that gain is counted. One that runs out of steps may have up to 50 meV left. The size correction (after Kumagai and Oba) uses a static permittivity of 6.7.", "Only the nearest neighbours are listed, so longer bonds may be left out. In such a compound of Pt, HSE06's gap may be too wide as well as too narrow, and the levels' depths err with it. The edges' error also passes into the formation energies of charged states, and of those with a shallow or localised carrier.", "The remaining notes are on the crystal's structure and ground state.", "In our tests on compounds of Rh, Ir, Pd, Pt or Au with oxygen or a halogen, the gap in r²SCAN+rVV10 was typically 30 to 50% narrower than HSE06's, which may itself be too wide.", "With spin–orbit coupling a gap in r²SCAN+rVV10 is usually too narrow, so it needn't be nearer the real one than the gap without."], "caution": "Some of these results are doubtful; see the notes after them.", "values": {"host_band_gap_eV": 3.07, "stable_charges": [1, 0], "further_charges_may_be_stable": true, "transition_levels": [{"charges": "+1/0", "above_valence_band_eV": 2.15, "below_conduction_band_eV": 0.92, "kind": "electron localised at the defect"}], "formation_energy_with_fermi_level_at_valence_band_top_eV": {"+1": -1.42, "0": 0.73}, "formation_energy_with_fermi_level_in_mid_gap_eV": 0.11, "growth_for_these_energies": {"chemical_potentials_from_elements_at_0_K_eV": {"Sr": -6.59, "K": -3.44}, "in_equilibrium_with": ["elemental Pt", "solid KCl from the Materials Project", "solid KSr₂Cl₅ from the Materials Project"]}, "unpaired_electrons": {"+1": 0, "0": 1}, "capture_of_a_carrier": {"charge_before": 0, "captures": "hole", "zero_phonon_line_eV": 2.15, "relaxation_energy_eV": 0.96, "mean_phonon_energy_meV": 26, "huang_rhys_factor": 36.8, "classical_barrier_to_nonradiative_capture_eV": 0.37, "emission_peak_if_radiative_eV": 1.19, "emission_width_at_300_K_eV": 0.55}}, "structure": {"cell": {"a": 9.661}, "sites": [["K", "8c", 0.25, 0.25, 0.25], ["Pt", "4a", 0, 0, 0], ["Cl", "24e", 0.2407, 0, 0]], "relaxed_in": "r²SCAN+rVV10", "starting_structure": "a measured one from the Crystallography Open Database"}, "ground_state": {"method": "r²SCAN+rVV10", "program": "our DFT code", "energy_above_hull_meV_per_atom": 0, "magnetic_order": "none"}, "notes_on_the_results": {"notes": ["Aligned by the mean electrostatic potential, HSE06's valence-band top lies 0.73 eV below r²SCAN+rVV10's, and its conduction-band bottom 0.40 eV above r²SCAN+rVV10's, whose gap is 1.93 eV with the supercell's settings. These values leave out spin–orbit coupling, which narrows the ground state's gap by 0.13 eV. Unless it is said below, a deep level stays put while those edges move, so its depth changes by that edge's shift.", "At the level (+1/0) the electron is localised on a single Pt (one with 6 Cl neighbours). Its energy is taken from the orbital that it fills, in the distorted cell with that orbital empty, since r²SCAN would spread it out, and moves with the conduction-band bottom from r²SCAN to HSE06. It isn't known whether the defect can turn negative, since no starting structure put a second electron into the first one's distortion.", "At a charge of +1, it has 12 Cl at 3.27 to 3.34 Å, where K had 12 Cl at 3.42 Å. At a charge of 0 the defect has the localised electron. 49% of its orbital is on one Pt, with 35% in all on two Cl nearby. The Pt's 6 bonds to Cl, of 2.33 Å, lengthen by between 0.00 and 0.23 Å.", "By these energies the crystal can't form from Cl₂ at 1000 K and 1 bar (−1.20 eV for Cl), so the growth that needs the least of that gas is taken, whether or not it is the best.", "At a charge of 0 the defect can capture a hole from the valence-band top, which frees 2.15 eV. The atoms then move, by 4.2 amu^½ Å in mass-weighted distance, and give 0.96 eV to phonons, so the emission peaks at 1.19 eV. Of that relaxation, 0.27 eV is the correction for the cell's size, mostly for the ions' polarisation beyond it. The motion and its forces are only those within the cell. By the forces that set off that motion, the phonons' mean energy is 26 meV, and so the Huang–Rhys factor is 37. That makes the band 0.37 eV wide at half its height in the cold, and 0.55 eV at 300 K. The two states' parabolas cross 0.37 eV up, which is the classical barrier to capture without light. Any error in HSE06's gap passes into these energies. Stiff modes rule the phonons' mean energy, so the Huang–Rhys factor is a lower bound. The hole is taken from its band's edge, though by this method it first traps itself in this crystal, by perhaps 0.23 eV, which would lower the zero-phonon line by as much. In our tests in GaN, this method's emission peaks were 0.15 to 0.9 eV too low.", "At a charge of −1 the extra electrons spread widely from each of the search's usual starting structures that settled in PBEsol, whose conduction band lies too low. So three distorted starting structures were relaxed again at a k-point where that band lies 0.13 eV higher. None gave a settled structure with those electrons localised in the gap. A DX centre isn't ruled out.", "By this method an electron also traps itself in the perfect crystal, by 0.26 eV, so no more than the rest of its depth binds it to the defect.", "With the Fermi level less than 1.42 eV above the valence-band top its energy is below zero, so it would form until it had pushed the Fermi level back.", "The remaining notes are on the crystal's structure and ground state.", "An estimate puts this formula's other structure higher. It rests on a stored DFT result in our DFT code's r²SCAN, shifted by a fit to the scale of our DFT code's r²SCAN+rVV10. Only the shift depends on a structure that a learned potential relaxed."], "on_the_method": {"known_error": "Twenty donors' levels were 0.15 eV from measured ones on average, but the seven deeper than 0.1 eV were 0.4 off and the worst 1.4; formation energies were 0.5 eV off for Schottky and Frenkel pairs, nearly all in halides, and a like calculation of neutral oxygen vacancies was 0.8 eV off."}}, "run_times": {"this_property": ["Our DFT code, r²SCAN single point, 2 runs (9 atoms): 4 s (4×4×4 k-mesh) and 6 s (6×6×6 k-mesh) on 4 vCPUs (AMD EPYC).", "Our DFT code, r²SCAN single point with band energies, 2 runs (9 atoms, 4×4×4 k-mesh): 5 s (bands at 20 k-points) and 6 s (bands at 3 k-points) on 4 vCPUs (AMD EPYC).", "Our DFT code, HSE06 single point (9 atoms, 4×4×4 k-mesh): 14 s on 16 vCPUs (Intel Xeon).", "Our DFT code, r²SCAN single point with band energies (9 atoms, 5×5×5 k-mesh, bands at 4 k-points): 5 s on 4 vCPUs (Intel Xeon).", "Our DFT code, r²SCAN DFPT Γ-point phonons, permittivity and Born charges with their ground state (9 atoms, 4×4×4 k-mesh, further k-points of its own for the field's response): 19 s on 16 vCPUs (Intel Xeon).", "pydefect, finite-size charge corrections, 11 runs: 2 to 3 s each on 4 vCPUs, summing to 24 s.", "Its runs, timed or not, include those on the perfect crystal, and any on an element, but not those behind its hull of competing phases."]}}